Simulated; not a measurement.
{"formula": "C9H10BrIO", "space_group": "P-1", "property": "electric field gradients and quadrupole couplings", "method": {"name": "r²SCAN+rVV10", "program": "dft", "known_error": "In our tests on 74 crystals, 83 quadrupole couplings of various elements lay typically 10% from the measured ones, and within 25% four times in five, though small ones can be far off."}, "notes": ["The gradients are for atoms at rest. Vzz is the tensor's principal value of largest size. A coupling is the size of eQVzz/h, for the isotope's tabulated quadrupole moment Q (Stone, IAEA, INDC(NDS)-0833, 2021). A site's number counts its element's sites in the structure's order.", "Spin–orbit coupling is left out, which can move the gradients at and beside I. In our tests it moved some heavy elements' by next to nothing, and Bi's in Bi₂Se₃ by over half.", "Our tests had no ²H. Where water or a CH₃, NH₃ or NH₄ group turns, a measured coupling is an average, and can be far smaller.", "The remaining notes are on the crystal's structure and ground state.", "In a crystal of molecules, the gap in r²SCAN+rVV10 was typically 35 to 45% narrower than by G₀W₀ in our tests."], "values": {"sites": {"C1": {"Vzz_1e21_V_per_m2": 3.02, "asymmetry": 0.08}, "C2": {"Vzz_1e21_V_per_m2": 2.79, "asymmetry": 0.15}, "C3": {"Vzz_1e21_V_per_m2": 2.71, "asymmetry": 0.31}, "C4": {"Vzz_1e21_V_per_m2": 2.82, "asymmetry": 0.2}, "C5": {"Vzz_1e21_V_per_m2": -3.0, "asymmetry": 0.75}, "C6": {"Vzz_1e21_V_per_m2": 2.55, "asymmetry": 0.23}, "C7": {"Vzz_1e21_V_per_m2": 0.85, "asymmetry": 0.32}, "C8": {"Vzz_1e21_V_per_m2": 3.36, "asymmetry": 0.22}, "C9": {"Vzz_1e21_V_per_m2": 0.73, "asymmetry": 0.23}, "H1": {"Vzz_1e21_V_per_m2": 2.88, "asymmetry": 0.05, "isotope": "2H", "quadrupole_coupling_size_MHz": 0.199, "highest_NQR_line_MHz": 0.152}, "H2": {"Vzz_1e21_V_per_m2": 2.85, "asymmetry": 0.07, "isotope": "2H", "quadrupole_coupling_size_MHz": 0.197, "highest_NQR_line_MHz": 0.151}, "H3": {"Vzz_1e21_V_per_m2": 2.86, "asymmetry": 0.07, "isotope": "2H", "quadrupole_coupling_size_MHz": 0.197, "highest_NQR_line_MHz": 0.151}, "H4": {"Vzz_1e21_V_per_m2": 2.82, "asymmetry": 0.07, "isotope": "2H", "quadrupole_coupling_size_MHz": 0.195, "highest_NQR_line_MHz": 0.15}, "H5": {"Vzz_1e21_V_per_m2": 2.78, "asymmetry": 0.03, "isotope": "2H", "quadrupole_coupling_size_MHz": 0.192, "highest_NQR_line_MHz": 0.146}, "H6": {"Vzz_1e21_V_per_m2": 2.76, "asymmetry": 0.03, "isotope": "2H", "quadrupole_coupling_size_MHz": 0.191, "highest_NQR_line_MHz": 0.144}, "H7": {"Vzz_1e21_V_per_m2": 2.77, "asymmetry": 0.04, "isotope": "2H", "quadrupole_coupling_size_MHz": 0.192, "highest_NQR_line_MHz": 0.146}, "H8": {"Vzz_1e21_V_per_m2": 2.81, "asymmetry": 0.04, "isotope": "2H", "quadrupole_coupling_size_MHz": 0.194, "highest_NQR_line_MHz": 0.147}, "H9": {"Vzz_1e21_V_per_m2": 2.76, "asymmetry": 0.04, "isotope": "2H", "quadrupole_coupling_size_MHz": 0.191, "highest_NQR_line_MHz": 0.145}, "H10": {"Vzz_1e21_V_per_m2": 2.74, "asymmetry": 0.03, "isotope": "2H", "quadrupole_coupling_size_MHz": 0.19, "highest_NQR_line_MHz": 0.144}, "O": {"Vzz_1e21_V_per_m2": -17.0, "asymmetry": 0.8, "isotope": "17O", "quadrupole_coupling_size_MHz": 10.5, "highest_NQR_line_MHz": 2.87}, "I": {"Vzz_1e21_V_per_m2": -137, "asymmetry": 0.63, "isotope": "127I", "quadrupole_coupling_size_MHz": 2280, "highest_NQR_line_MHz": 642}, "Br": {"Vzz_1e21_V_per_m2": 40.6, "asymmetry": 0.17, "Vzz_axis": "towards a neighbouring I", "isotope": "79Br", "quadrupole_coupling_size_MHz": 303, "highest_NQR_line_MHz": 152}}}, "structure": {"cell": {"a": 7.931, "b": 8.353, "c": 8.993, "alpha": 106.12, "beta": 90.26, "gamma": 116.7}, "sites": [["C", "2i", 0.0102, 0.3094, 0.3586], ["C", "2i", -0.0077, 0.6365, 0.7741], ["C", "2i", 0.1044, 0.3192, 0.1054], ["C", "2i", 0.1092, 0.212, 0.3731], ["C", "2i", 0.2002, 0.2211, 0.1234], ["C", "2i", 0.2079, 0.1669, 0.2547], ["C", "2i", 0.2411, 0.9151, 0.3379], ["C", "2i", 0.3323, 0.0749, 0.2669], ["C", "2i", 0.473, 0.7753, 0.638], ["H", "2i", 0.0666, 0.658, 0.5483], ["H", "2i", 0.0714, 0.5621, 0.7857], ["H", "2i", 0.1042, 0.3596, 0.0009], ["H", "2i", 0.1122, 0.1728, 0.4779], ["H", "2i", 0.0973, 0.8136, 0.2764], ["H", "2i", 0.234, 0.9715, 0.4615], ["H", "2i", 0.3286, 0.8434, 0.3299], ["H", "2i", 0.3843, 0.8426, 0.6306], ["H", "2i", 0.4019, 0.666, 0.6935], ["H", "2i", 0.5116, 0.2919, 0.4804], ["O", "2i", 0.354, -0.0097, 0.1111], ["I", "2i", 0.3634, 0.1422, 0.9615], ["Br", "2i", 0.3275, 0.3337, 0.7754]], "relaxed_in": "r²SCAN+rVV10", "starting_structure": "a measured one from the Crystallography Open Database"}, "ground_state": {"method": "r²SCAN+rVV10", "program": "dft", "energy_above_hull_meV_per_atom": 214, "magnetic_order": "none"}, "notes_on_the_results": {"notes": ["By Löwdin's projections, Br's p orbital along the axis of Vzz holds 1.56 electrons, and the two across it 1.95 each on average. These counts move charge from anions to cations, so they compare only between sites with like neighbours, and to about 0.03 electron. In our tests such counts followed large changes of a gradient, but not always those of about 10%."]}, "run_times": {"this_property": ["r²SCAN+rVV10 single point with electric field gradients (44 atoms, 80 k-points): 20 s on 16 vCPUs (AMD EPYC).", "r²SCAN+rVV10 single point (44 atoms, 80 k-points): 29 s on 16 vCPUs (AMD EPYC).", "Together these used 13 vCPU-minutes."]}}